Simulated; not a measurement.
{"formula": "La6Ir2Se3S", "space_group": "C2/m", "property": "relaxed structure and formation energy", "method": {"name": "r²SCAN+rVV10", "program": "our DFT code"}, "notes": ["A learned potential took the relaxation's first steps, and DFT finished it. No distortion of lower symmetry was looked for, except any that an order of spins or orbitals brings, so the crystal may be unstable against one.", "The values with spin–orbit coupling rest on a further run, with no atom moved. All the others leave it out. In our tests on six compounds, our DFT code and VASP differed by 0.01 eV per atom on average in the coupling's effect on the formation energy.", "The hull is built from a list of measured and predicted phases of these elements, in the same method. Most of those were relaxed by a learned potential and then loosely by DFT, which in a few left the potential's cell as it was.", "In our tests the cohesive energies of 22 transition metals missed by 0.4 eV per atom on average, and a compound carries its elements' errors in proportion.", "The states at the Fermi level are averaged over about 0.1 eV.", "A label such as La1 counts that element's sites, in the structure's order.", "The formation energy is relative to double hcp La, fcc Ir, trigonal Se and orthorhombic S₈.", "Our list of phases has no other structure of this formula, so none was compared."], "structure": {"cell": {"a": 18.788, "b": 4.191, "c": 8.74, "beta": 105.81}, "sites": [["La", "4i", 0.1677, 0, 0.608], ["La", "4i", 0.1728, 0, 0.0717], ["La", "4i", 0.4897, 0, 0.2492], ["Ir", "4i", 0.334, 0, 0.1677], ["Se", "2a", 0, 0, 0], ["Se", "4i", 0.3397, 0, 0.6606], ["S", "2c", 0, 0, 0.5]], "relaxed_in": "r²SCAN+rVV10", "before_relaxation": {"source": "a calculated one from the Alexandria database", "space_group": "C2/m", "cell": {"a": 18.902, "b": 4.213, "c": 8.758, "beta": 105.68}, "sites": [["La", "4i", 0.1671, 0, 0.6067], ["La", "4i", 0.1722, 0, 0.071], ["La", "4i", 0.4912, 0, 0.2509], ["Ir", "4i", 0.3338, 0, 0.1678], ["Se", "2a", 0, 0, 0], ["Se", "4i", 0.3392, 0, 0.661], ["S", "2c", 0, 0, 0.5]]}}, "values": {"formation_energy_eV_per_atom": -1.802, "energy_above_hull_meV_per_atom": 5, "cohesive_energy_eV_per_atom": 6.11, "band_gap_eV": 0.0, "states_at_fermi_level_per_eV_per_atom": 0.57, "unenhanced_sommerfeld_coefficient_mJ_per_K2_per_mol_of_atoms": 1.33, "density_g_per_cm3": 7.46, "volume_Å3_per_atom": 27.59, "magnetic_order": "none", "formation_energy_with_spin_orbit_eV_per_atom": -1.789, "band_gap_with_spin_orbit_eV": 0.0, "states_at_fermi_level_with_spin_orbit_per_eV_per_atom": 0.51, "dimensions_of_bonding": 3, "is_polar": false, "nearest_neighbours_Å": {"La–Ir": 2.81, "La–S": 3.0, "La–Se": 3.07}, "neighbours": {"La1": "2 Ir at 2.88 Å, 1 S at 3.03 Å and 3 Se (2 at 3.12 and 1 at 3.14 Å)", "La2": "3 Ir (1 at 2.91 and 2 at 2.94 Å) and 3 Se (1 at 3.13 and 2 at 3.20 Å)", "La3": "1 Ir at 2.81 Å, 2 S at 3.00 Å and 3 Se (2 at 3.07 and 1 at 3.08 Å)", "Ir": "6 La at 2.81 to 2.94 Å [octahedron, angles 87 to 94°]", "Se1": "6 La (4 at 3.07 and 2 at 3.13 Å) [SeLa₆ octahedron, angles 83 to 97°]", "Se2": "6 La at 3.08 to 3.20 Å [SeLa₆ octahedron, angles 80 to 96°]", "S": "6 La (4 at 3.00 and 2 at 3.03 Å) [SLa₆ octahedron, angles 85 to 95°]"}, "lowest_mixture_of_other_formulas": [{"formula": "La8IrSe4S3", "space_group": "R-3m", "share_of_atoms": 0.444, "formation_energy_eV_per_atom": -2.165, "structure_is_from": "Alexandria"}, {"formula": "La6IrSe5", "space_group": "C2/m", "share_of_atoms": 0.333, "formation_energy_eV_per_atom": -2.033, "structure_is_from": "Alexandria"}, {"formula": "LaIr", "space_group": "P6_3/mmc", "share_of_atoms": 0.222, "formation_energy_eV_per_atom": -0.748, "structure_is_from": "Alexandria"}], "energy_above_that_mixture_meV_per_atom": 5}, "notes_on_the_results": {"notes": ["Through its 3 Se and 1 S, La1 shares edges with 5 La, and corners with 10 La (La–Se/S–La 80 to 180°). Through its 3 Se, La2 shares edges with 3 La, and corners with 9 La (La–Se–La 80 to 180°). Through its 3 Se and 2 S, La3 shares edges with 8 La, and corners with 9 La (La–S/Se–La 83 to 180°). That count leaves out Ir.", "The relaxed crystal is itself among the listed phases, one from Alexandria.", "No lower state came from starting with parallel or opposed spins."], "on_the_method": {"known_error": "On compounds with a large volume per atom in our tests, it missed measured formation enthalpies by 0.06 eV per atom and volumes by 1.7% on average. Its competing phases and elements may have used any of our builds. Put on one zero, their energies agreed within 0.13 meV per atom in nine of ten, but about one magnetic run in fifty ended in another state."}}, "run_times": {"relaxation_and_ground_state": ["The learned potential PET-MAD, first guess at the structure, which DFT may not use (12 atoms): 17 s on 4 vCPUs (AMD EPYC).", "Our DFT code, r²SCAN+rVV10 single point (12 atoms, 36 k-points, spin-polarised): 21 s on 4 vCPUs (AMD EPYC).", "Our DFT code, r²SCAN+rVV10 single point, 11 runs (12 atoms): from 10 s (108 k-points, light settings) to 22 s (108 k-points, spin-polarised, light settings) on 16 vCPUs (AMD EPYC), summing to 3.0 min.", "Our DFT code, r²SCAN+rVV10 relaxation (12 atoms, 135 k-points, 5 steps): 18 s on 16 vCPUs (AMD EPYC).", "Our DFT code, r²SCAN+rVV10 single point with band energies (12 atoms, 160 k-points, bands at 204 k-points): 24 s on 16 vCPUs (AMD EPYC).", "Our DFT code, r²SCAN+rVV10 single point with density of states (12 atoms, 80 k-points, 640-point k-mesh for the density of states): 26 s on 16 vCPUs (AMD EPYC).", "Our DFT code, r²SCAN+rVV10+SOC single point with density of states (12 atoms, 80 k-points, 640-point k-mesh for the density of states): 1.9 min on 16 vCPUs (AMD EPYC).", "Together these used 99 vCPU-minutes."]}}